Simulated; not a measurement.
{"formula": "RbGaSn", "space_group": "P6_3/mmc", "property": "effective masses", "method": {"name": "r²SCAN without spin–orbit coupling or phonons, as the bare bands' conductivity masses, averaged over each edge's carriers at 300 K", "program": "The DFT code and BoltzTraP2 26.3.1", "known_error": "Our tests don't cover masses that fail their checks, or that are from a gap under 0.1 eV."}, "notes": ["Carrier masses, by BoltzTraP2 on the DFT code's bands in r²SCAN without spin–orbit coupling, whose gap is 0.08 eV. They are averaged over the carriers in all of a band edge's valleys at 300 K, with one relaxation time. The figures in these notes are only a guide, and aren't given as values."], "caution": "Some of these results are doubtful; see the notes after them.", "structure": {"cell": {"a": 4.562, "c": 11.775}, "sites": [["Rb", "2a", 0, 0, 0], ["Ga", "2c", "1/3", "2/3", 0.25], ["Sn", "2d", "1/3", "2/3", 0.75]], "relaxed_in": "r²SCAN", "starting_structure": "a calculated one from the Alexandria database"}, "values": {"electron_mass_mₑ": null, "hole_mass_mₑ": null}, "ground_state": {"method": "r²SCAN", "program": "dft", "energy_above_hull_meV_per_atom": 10, "magnetic_order": "none"}, "notes_on_the_results": {"notes": ["Electrons, whose edge lies at Γ: 0.012 mₑ in the ab plane and 7.44 along c, with a harmonic mean of 0.018. Their density-of-states mass, with all bands and valleys, is 0.087 mₑ. At the edge's own wavevector, the next band lies 0.09 eV higher. Among the states within 0.1 eV of the edge, that vertical distance falls to zero.", "Holes, whose edge lies at Γ: 0.23 mₑ in the ab plane and 7.25 along c, with a harmonic mean of 0.34. Their density-of-states mass, with all bands and valleys, is 0.94 mₑ. Two bands meet at the edge, to within 5 meV.", "The interpolation failed our checks on a uniform k-mesh of 324 points, so these masses are from one of 845, with any finer points near the band edges.", "With a gap under 0.1 eV the masses are unsure, since a slight error in the levels could close it, or change a light mass greatly.", "A check of the slopes at some points suggests that the interpolation makes the holes about 8% too light.", "The remaining notes are on the crystal's structure and ground state.", "In r²SCAN, a gap as narrow as this crystal's is often half the real one, or less."]}, "run_times": {"this_property": ["r²SCAN single point with band energies, 5 runs (6 atoms, 324 k-points): from 16 s (bands at 36 k-points) to 29 s (bands at 132 k-points) on 4 vCPUs (Intel Xeon), summing to 2.1 min.", "r²SCAN single point with band energies, 7 runs (6 atoms, 324 k-points): from 8 s (bands at 180 k-points) to 15 s (bands at 184 k-points) on 16 vCPUs (Intel Xeon), summing to 78 s.", "BoltzTraP2, band interpolation and Boltzmann transport (6 atoms, 6 bands, 374 irreducible k-points): 28 s on 4 vCPUs (AMD EPYC).", "BoltzTraP2, band interpolation and Boltzmann transport (6 atoms, 6 bands, 758 irreducible k-points): 56 s on 32 vCPUs (AMD EPYC).", "Together these used 61 vCPU-minutes."]}}